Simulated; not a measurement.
{"formula": "BaPt2ZnAl", "space_group": "I-4m2", "property": "plasma frequency and Fermi velocity", "method": {"name": "r²SCAN", "program": "The DFT code and BoltzTraP2 26.3.1", "known_error": "In our tests on 28 metals, its plasma frequencies missed the measured ones by 13% in the median and were mostly too high, most of all in the magnets Fe and FeSn, at 1.7 and 2.6 times the measured."}, "notes": ["BoltzTraP2 interpolated the bands from 180 irreducible k-points. The sums over the Fermi surface are at 300 K, without spin–orbit coupling. The plasma frequency is Drude's, unscreened. All electrons are taken to have one mean free path λ, which isn't calculated. Correlations that make electrons heavier are left out."], "values": {"plasma_frequency_eV": 5.0, "rms_fermi_velocity_1e5_m_per_s": 6.86, "resistivity_times_mean_free_path_1e-16_ohm_m2": 14.3, "lowest_plasma_frequency_eV": 4.61, "highest_plasma_frequency_eV": 5.19, "resistivity_times_mean_free_path_along_best_axis_1e-16_ohm_m2": 12.8, "resistivity_times_mean_free_path_along_worst_axis_1e-16_ohm_m2": 18.4}, "structure": {"cell": {"a": 4.293, "c": 11.397}, "sites": [["Ba", "2a", 0, 0, 0], ["Pt", "4e", 0, 0, 0.3721], ["Zn", "2c", 0, 0.5, 0.25], ["Al", "2d", 0, 0.5, 0.75]], "relaxed_in": "r²SCAN", "starting_structure": "a calculated one from the Open Quantum Materials Database"}, "ground_state": {"method": "r²SCAN", "program": "dft", "energy_above_hull_meV_per_atom": 46, "magnetic_order": "none"}, "notes_on_the_results": {"notes": ["The plasma frequency is 5.19 eV in the ab plane and 4.61 along c, with a root mean square of 5.00. On their own k-mesh, these sums have 0.43 states per eV and atom at the Fermi level.", "The resistivity times λ is 12.8 × 10⁻¹⁶ Ω m² in the ab plane and 18.4 along c, with a harmonic mean of 14.3."]}, "run_times": {"this_property": ["r²SCAN single point with band energies, 3 runs (5 atoms, 512 k-points): from 20 s (bands at 87 k-points) to 33 s (bands at 320 k-points) on 4 vCPUs (AMD EPYC), summing to 79 s.", "BoltzTraP2, band interpolation and Boltzmann transport, 2 runs (5 atoms, 4 bands): 8 s (87 irreducible k-points) and 8 s (180 irreducible k-points) on 4 vCPUs (Intel Xeon).", "Together these used 6.3 vCPU-minutes."]}}